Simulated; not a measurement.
{"formula": "CdZnS2", "space_group": "Pna2_1", "property": "point defect", "of": {"defect": "interstitial H"}, "method": {"name": "HSE06 supercell at one k-point, with the atoms held where r²SCAN left them after a search in PBEsol, and corrected for its size", "program": "VASP 6.6.1, with our DFT code for the band gap and the permittivities, and pydefect 0.10.1 for the correction", "known_error": "Hydrogen's levels were 0.09 eV from measured ones on average in eight semiconductors."}, "notes": ["Charges from +1 to −1 were calculated, in a supercell of 48 atoms whose images lie 9.5 Å apart. There, at one mean-value k-point, away from Γ, VASP relaxed twelve defect structures with PBEsol, and then, with r²SCAN, the best at each charge that the defect held. A relaxation stops, often at its first step in the second functional, once it is predicted to gain under 4 meV more in the first or 8 meV in the second, and that gain is counted. One that runs out of steps may have up to 50 meV left. The size correction (after Kumagai and Oba) uses a static permittivity of 8.6 to 9.2 by axis.", "Only its likeliest places were calculated, so a lower one may have been missed. Only the nearest neighbours are listed, so longer bonds may be left out.", "The remaining notes are on the crystal's structure and ground state.", "The gap in r²SCAN is typically 20 to 30% too narrow, by our tests."], "caution": "Some of these results are doubtful; see the notes after them.", "structure": {"cell": {"a": 6.866, "b": 7.988, "c": 6.5}, "sites": [["Cd", "4a", 0.0876, 0.1235, 0], ["Zn", "4a", 0.0781, 0.6261, -0.0003], ["S", "4a", 0.0678, 0.6115, 0.6402], ["S", "4a", 0.097, 0.1386, 0.6083]], "relaxed_in": "r²SCAN", "starting_structure": "a calculated one from the Alexandria database"}, "values": {"host_band_gap_eV": 2.69, "stable_charges": [1, -1], "transition_levels": [{"charges": "+1/-1", "above_valence_band_eV": 2.2, "below_conduction_band_eV": 0.49}]}, "ground_state": {"method": "r²SCAN", "program": "our DFT code", "energy_above_hull_meV_per_atom": 6, "magnetic_order": "none"}, "notes_on_the_results": {"notes": ["VASP then ran HSE06 on four of the defect's structures and on the perfect cell, with the atoms held. Those are the states that were stable in r²SCAN or might become so, and the hybrid hasn't tested any other charge. The valence-band top is the perfect cell's highest level, moved by r²SCAN's step from its k-point to the true top, and the gap of 2.7 eV is HSE06's by our DFT code.", "As the Fermi level rises through the gap, the defect's charge goes from +1 to −1. (+1/−1) lies 2.20 eV above the valence-band top and 0.49 eV below the conduction-band bottom. It takes more than one electron at once (negative U), and there the charge 0 lies 0.45 eV higher by a hydrogen-like estimate.", "Counting from the valence-band top, the study from r²SCAN's energies, in the same gap, has (+1/−1) at 2.10 eV.", "At a charge of +1, it has 1 S at 1.31 Å, and one Zn atom has moved 0.8 Å away from it. At a charge of −1, it has 1 Zn at 1.85 Å and 2 Cd at 2.11 to 2.16 Å.", "HSE06 often makes so wide a gap too narrow, by a few tenths of an eV or, in the widest, by over 2 eV, so levels may lie further from one edge or both than is given, and one just inside the true gap may be missed."]}, "run_times": {"this_property": ["Our DFT code, r²SCAN single point (16 atoms, 36 k-points): 22 s on 4 vCPUs (AMD EPYC).", "Our DFT code, HSE06 single point (16 atoms, 36 k-points): 91 s on 16 vCPUs (AMD EPYC).", "Our DFT code, r²SCAN single point with band energies (16 atoms, 54 k-points, bands at 4 k-points): 28 s on 4 vCPUs (AMD EPYC).", "Our DFT code, r²SCAN DFPT Γ-point phonons, permittivity and Born charges with their ground state (16 atoms, 48 k-points, 150-point k-mesh for the density and further k-points of its own for the field's response): 2.8 min on 16 vCPUs (AMD EPYC).", "pydefect, finite-size charge corrections, 18 runs: 2 to 3 s each on 4 vCPUs (AMD EPYC), summing to 40 s.", "Its runs, timed or not, include those on the perfect crystal, and the semilocal search for the defect's structures."]}}